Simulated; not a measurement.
{"formula": "Sr2ZnWO6", "space_group": "P2_1/c", "property": "point defect", "of": {"defect": "La on Sr's site"}, "method": {"name": "HSE06 supercell at one k-point, with the atoms held where r²SCAN left them after a search in PBEsol, and corrected for its size", "program": "VASP 6.6.1, with our DFT code for the band gap and the permittivities, and pydefect 0.10.1 for the correction"}, "notes": ["Charges from +1 to −1 were calculated, in a supercell of 80 atoms whose images lie 11.2 Å apart. There, at one mean-value k-point, away from Γ, VASP relaxed ten defect structures with PBEsol, and then, with r²SCAN, the best at each charge that the defect held. A relaxation stops, often at its first step in the second functional, once it is predicted to gain under 4 meV more in the first or 8 meV in the second, and that gain is counted. One that runs out of steps may have up to 50 meV left. The size correction (after Kumagai and Oba) uses a static permittivity of 25 to 32 by axis.", "Only the nearest neighbours are listed, so longer bonds may be left out.", "In such a compound of W, HSE06's gap may be too wide as well as too narrow, and the levels' depths err with it.", "The remaining notes are on the crystal's structure and ground state.", "In a wide-gap oxide of Ti, V, Nb, Ta, Mo or W, the gap in r²SCAN is typically 0 to 15% below the measured edge of absorption, by our tests.", "With spin–orbit coupling a gap in r²SCAN is usually too narrow, so it needn't be nearer the real one than the gap without."], "caution": "Some of these results are doubtful; see the notes after them.", "structure": {"cell": {"a": 5.627, "b": 5.607, "c": 9.713, "beta": 125.35}, "sites": [["Sr", "4e", 0.2524, 0.017, 0.7495], ["Zn", "2a", 0, 0, 0], ["W", "2d", 0.5, 0, 0.5], ["O", "4e", 0.2077, 0.0063, 0.2609], ["O", "4e", 0.2666, 0.7173, 0.0273], ["O", "4e", 0.3125, 0.2373, 0.0279]], "relaxed_in": "r²SCAN", "starting_structure": "a measured one from the Crystallography Open Database"}, "values": {"host_band_gap_eV": 4.58, "stable_charges": [1, 0], "further_charges_may_be_stable": true, "transition_levels": [{"charges": "+1/0", "above_valence_band_eV": 3.92, "below_conduction_band_eV": 0.66}]}, "ground_state": {"method": "r²SCAN", "program": "our DFT code", "energy_above_hull_meV_per_atom": 0, "magnetic_order": "none"}, "notes_on_the_results": {"notes": ["The perfect crystal gains by a distortion that a defect or a carrier set off in another calculation, so it is probably unstable at 0 K, and these numbers are for the undistorted form.", "VASP then ran HSE06 on three of the defect's structures and on the perfect cell, with the atoms held. Those are the states that were stable in r²SCAN or might become so, with any other spin that lay lowest in PBEsol but that neither of the two could hold, and the hybrid hasn't tested any other charge. The valence-band top is the perfect cell's highest level, moved by r²SCAN's step from its k-point to the true top, and the gap of 4.6 eV is HSE06's by our DFT code. These values leave out spin–orbit coupling, which narrows the ground state's gap by 0.10 eV.", "As the Fermi level rises through the gap, the defect's charge goes from +1 to 0. (+1/0) lies 3.92 eV above the valence-band top and 0.66 eV below the conduction-band bottom. No negative state was found to be stable in the gap (but no starting structure put a second electron into the first one's distortion).", "Counting from the valence-band top, the study from r²SCAN's energies, in the same gap, has (+1/0) at 3.72 eV. That study's energy at a charge of 0 isn't plain r²SCAN's, whose self-interaction tends to spread a carrier. The trapped electron's energy is taken from its orbital, as calculated in the same structure without that carrier.", "At a charge of +1, it has 9 O at 2.46 to 2.96 Å, where Sr had 9 O at 2.54 to 2.95 Å. At a charge of 0, with one unpaired electron and 79% of the atoms' spin on one W, it has 9 O at 2.41 to 3.02 Å, where Sr had 9 O at 2.54 to 2.95 Å.", "With self-interaction taken out, the study in r²SCAN traps an electron 0.86 eV from the conduction-band bottom, at a charge of 0. Methods can differ by half an eV or more on such a carrier, even on one structure.", "Where La has a partly filled d or f shell, its levels are less sure, since its structures and spins come from semilocal functionals, and a hybrid too can misplace such a shell. At a charge of −1 the extra electrons spread widely from each of the search's usual starting structures that settled in PBEsol, whose conduction band lies too low. So four distorted starting structures were relaxed again at a k-point where that band lies 0.08 eV higher. None gave a settled structure with those electrons localised in the gap. A DX centre isn't ruled out."], "on_the_method": {"known_error": "Twenty donors' levels were 0.13 eV from measured ones on average, but the eight deeper than 0.1 eV were 0.3 off and the worst 1.2."}}, "run_times": {"this_property": ["Our DFT code, r²SCAN single point (20 atoms, 36 k-points): 8 s on 4 vCPUs (AMD EPYC 9R45).", "Our DFT code, HSE06 single point with band energies (20 atoms, 24 k-points, bands at 6 k-points): 1.9 min on 16 vCPUs (AMD EPYC).", "Our DFT code, r²SCAN single point with band energies (20 atoms, 80 k-points, bands at 4 k-points): 14 s on 4 vCPUs (AMD EPYC).", "Our DFT code, r²SCAN DFPT Γ-point phonons, permittivity and Born charges with their ground state (20 atoms, 36 k-points, further k-points of its own for the field's response): 29 s on 16 vCPUs (AMD EPYC).", "pydefect, finite-size charge corrections, 19 runs: 1 to 3 s each on 4 vCPUs, summing to 39 s.", "Its runs, timed or not, include those on the perfect crystal, and the semilocal search for the defect's structures."]}}